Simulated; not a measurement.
{"material": "amorphous Sn₇₃In₂₇ oxide", "nominal_atomic_percent": {"In": 9.42, "O": 65.1, "Sn": 25.48}, "how_its_cells_were_made": "The learned potential PET-MAD-S 1.6 cooled 6 melts of about 102 atoms (starting temperature 3400 to 4000 K) at 75 to 88 K/ps, with its pressure corrected to DFT's, to 45% of their starting temperature, and then to 300 K in a few ps. VASP, in r²SCAN+rVV10 without spin, then relaxed each glass's atoms and volume at 0 K. Springs kept the hot anions from pairing. So fast a quench leaves more disorder than a real glass has, and the composition may really crystallise or unmix.", "cell": "Number 6 of 6. One cell's values scatter about the glass's.", "atoms_in_the_cell": {"In": 10, "O": 67, "Sn": 26}, "structure": {"method": "A learned potential's quench, last relaxed in r²SCAN+rVV10 by our DFT code.", "cubic_cell_side_angstrom": 10.967, "positions_angstrom": {"In": [[1.63, 7.26, 10.3], [7.07, 9.0, 1.0], [4.27, 8.02, 2.9], [10.84, 3.86, 0.57], [7.47, 7.56, 7.51], [8.77, 1.08, 1.63], [4.47, 2.08, 5.04], [0.09, 1.2, 4.05], [10.58, 2.93, 6.87], [0.41, 9.18, 2.16]], "O": [[0.65, 9.35, 10.64], [9.58, 8.09, 2.78], [5.66, 4.74, 0.71], [8.98, 1.88, 3.64], [6.28, 1.02, 4.59], [6.97, 4.49, 3.96], [9.5, 7.88, 6.2], [8.92, 8.48, 0.06], [6.77, 2.07, 1.82], [1.58, 2.11, 2.97], [7.66, 10.48, 2.34], [4.0, 3.19, 1.66], [1.67, 0.3, 5.46], [1.8, 4.83, 1.83], [3.81, 1.39, 6.85], [5.51, 6.92, 8.46], [0.02, 5.1, 7.15], [3.16, 5.51, 10.23], [10.09, 0.4, 9.58], [5.71, 9.25, 10.23], [8.07, 5.59, 7.78], [4.03, 0.87, 3.37], [7.54, 0.27, 10.33], [9.25, 2.5, 0.24], [2.37, 0.27, 9.4], [3.43, 3.96, 7.72], [5.82, 3.15, 6.49], [5.01, 0.43, 8.91], [0.69, 4.72, 9.78], [10.79, 10.16, 4.01], [4.75, 0.88, 0.68], [4.01, 2.78, 9.89], [0.28, 9.98, 7.7], [8.45, 3.35, 5.78], [7.18, 6.87, 5.57], [6.6, 2.8, 9.51], [6.46, 7.04, 0.56], [1.48, 2.38, 0.08], [3.09, 9.61, 6.96], [5.07, 5.83, 6.08], [3.22, 3.7, 4.7], [6.83, 7.72, 3.02], [7.56, 0.98, 7.58], [10.56, 3.93, 2.59], [1.66, 5.69, 4.82], [0.51, 7.19, 1.14], [10.74, 0.24, 1.55], [4.16, 8.36, 4.97], [1.26, 2.23, 8.0], [0.86, 8.32, 5.52], [3.63, 7.27, 0.97], [8.36, 9.19, 8.4], [4.6, 5.89, 2.96], [8.34, 9.94, 5.25], [3.31, 8.5, 9.66], [2.32, 8.99, 3.08], [9.38, 5.37, 10.74], [9.97, 0.95, 6.08], [0.17, 3.19, 4.93], [10.74, 7.28, 9.02], [9.6, 5.85, 4.55], [5.16, 9.61, 1.93], [2.73, 6.78, 7.15], [6.01, 9.15, 7.18], [2.43, 10.76, 0.92], [8.46, 5.46, 2.14], [9.48, 3.3, 8.57]], "Sn": [[3.94, 10.38, 10.39], [10.31, 9.78, 5.95], [5.6, 2.76, 0.33], [6.52, 5.78, 2.32], [10.1, 9.22, 9.36], [3.64, 5.19, 1.28], [5.0, 2.39, 8.16], [2.97, 1.52, 1.73], [2.1, 0.38, 7.44], [6.7, 10.37, 8.67], [1.45, 4.05, 3.62], [8.32, 7.96, 4.36], [5.86, 0.4, 2.64], [3.24, 5.15, 6.13], [0.78, 0.45, 10.73], [6.89, 4.86, 6.03], [4.36, 7.95, 7.01], [8.03, 1.15, 5.53], [2.27, 3.61, 9.31], [9.86, 5.37, 8.81], [9.0, 4.05, 3.83], [8.5, 1.81, 9.44], [0.07, 6.53, 5.77], [2.43, 9.42, 5.01], [9.51, 6.85, 1.12], [4.87, 7.26, 10.29]]}}, "density": {"method": "The volume that VASP's r²SCAN+rVV10 gave after the learned potential's quench.", "known_error": "It was 4% from the measured density (root mean square) in 45 oxide glasses and dense films.", "g_per_cm3": 6.68}, "thermal_conductivity": {"method": "Calculated by the harmonic theory of Allen and Feldman, in r²SCAN+rVV10 without spin, by our plane-wave PAW DFT code. That relaxed the cell's atoms again at its volume, to 0.003 eV/Å, and found its force constants by perturbation theory, at 500 eV and Γ. They were interpolated to 4×4×4 wavevectors, with the long-ranged forces of the Born charges. A mode's diffusivity sums its couplings to the others by the heat flux, and we gave that sum's delta function a Gaussian's standard deviation of 1.1 meV, which is four spacings of the lower half of the modes. The modes have Bose–Einstein statistics, and the structure is frozen at every temperature. Anharmonicity, the long free paths of sound waves, any electrons' heat and a film's interfaces are left out.", "known_error": "It usually reads low, and it failed its check on films. For about 55 bulk oxide glasses at room temperature, it gave a median 0.8 of the measured value, and 0.65 to 1.1 for eight in ten. About a quarter of those were measured as diffusivities, which we multiplied by our own heat capacities. For 19 oxide and nitride films the median was 0.8 too, but that range was 0.5 to 1.6, and it predicted the changes between one laboratory's films no better than assuming none. In–Zn and In–Ga–Zn oxides read 0.45 to 0.75, and no oxide of Hf or Zr could be checked. Other temperatures are nearly unchecked, and the cold values can be much lower still, as Si₃N₄'s was at 100 K.", "at_300_k_w_per_m_k": 0.797, "along_x_y_and_z_at_300_k_w_per_m_k": [0.804, 0.795, 0.793], "by_temperature_w_per_m_k": {"100 K": 0.428, "150 K": 0.572, "200 K": 0.674, "250 K": 0.746, "300 K": 0.797, "400 K": 0.86, "500 K": 0.894, "600 K": 0.914}}, "dielectric_response": {"method": "Perturbation theory in r²SCAN+rVV10 by our DFT code, on a shifted 2×2×2 mesh, with the ions' part from the harmonic modes at Γ. One soft mode can dominate that part in a cell.", "known_error": "These weren't themselves checked against measurements. In 356 oxide cells both constants were a median 2% above those of a method in VASP, whose static constant erred by about 25% against measured oxides. That one was 1.6 to 1.8 times too high for five of nine films with much La or Zr, and only 0.4 to 0.6 of the four highest measured constants, those of Nb₂O₅, SrTa₂O₆, LaLuO₃ and a bismuth borate.", "electronic_dielectric_constant": 4.37, "static_dielectric_constant": 17.6, "mean_born_charges_e": {"In": 3.39, "O": -2.1, "Sn": 4.1}}, "run_times": ["r²SCAN+rVV10 relaxation, perturbation theory with a field and Allen–Feldman sums in our DFT code (103 atoms): 769 s on 16 vCPUs (AMD EPYC)."]}